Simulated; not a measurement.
{"formula": "BiAl2Se4", "space_group": "P4/nnc", "property": "band gap", "method": {"name": "HSE06, without phonons or spin–orbit coupling, but for the values that name the coupling", "program": "dft", "known_error": "In our tests on 56 compounds of Tl, Pb or Bi, HSE06 without spin–orbit coupling missed the measured gap by 0.5 eV on average, and was usually too wide."}, "notes": ["HSE06's band edges were sought on its k-mesh, at points where the ground state's bands lie at or near their edges, and where its own levels pointed to a narrower gap. So a place that symmetry doesn't fix is usually taken from those bands, and is only rough.", "The change that spin–orbit coupling makes to the gap is from HSE06 made self-consistent with it.", "HSE06's band edges weren't searched for again with the coupling, so its gap with that may really be narrower.", "In our tests on 16 gaps under 4 eV, HSE06 with the coupling was 0.2 eV narrower than measured on average, and it can be 1 eV narrower in an ionic crystal.", "Coordinates of k are in the reciprocal axes of the conventional cell."], "caution": "The crystal's structure or ground state is in some doubt; see the notes after the results.", "values": {"band_gap_eV": 3.02, "gap_type": "indirect", "valence_top_at": "near k = (0.16, 0.01, 0.44)", "conduction_bottom_at": "near k = (0.18, 0.18, 0)", "least_direct_gap_eV": 3.06, "least_direct_gap_at": "near k = (0.26, 0.04, 0.36)", "band_gap_with_spin_orbit_eV": 2.13, "least_direct_gap_with_spin_orbit_eV": 2.17}, "structure": {"origin_choice": 2, "cell": {"a": 7.793, "c": 12.445}, "sites": [["Bi", "4e", 0.25, 0.25, 0.1235], ["Al", "4c", 0.25, 0.75, 0.75], ["Al", "4d", 0.25, 0.75, 0], ["Se", "16k", 0.0785, 0.5893, 0.1253]], "relaxed_in": "r²SCAN+rVV10", "starting_structure": "a calculated one from the Materials Project"}, "ground_state": {"method": "r²SCAN+rVV10", "program": "dft", "energy_above_hull_meV_per_atom": 0, "band_gap_eV": 2.67, "band_gap_with_spin_orbit_eV": 1.8, "magnetic_order": "none"}, "notes_on_the_results": {"notes": ["At their nearest, the two edges' k-points lie 0.27 Å⁻¹ apart.", "The remaining notes are on the crystal's structure and ground state.", "The ground state's band edges weren't searched for again with spin–orbit coupling, so its gap with that may be too wide."]}, "run_times": {"this_property": ["HSE06 single point with band energies (28 atoms, 18 k-points, bands at 7 k-points): 66 s on 32 vCPUs (Intel Xeon).", "HSE06 single point with band energies (28 atoms, 8 k-points, bands at 3 k-points): 57 s on 16 vCPUs (Intel Xeon 6975P-C).", "HSE06+SOC single point with band energies (28 atoms, 8 k-points, bands at 3 k-points): 5.4 min on 32 vCPUs (AMD EPYC).", "Together these used 3.7 vCPU-hours."]}}